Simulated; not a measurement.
{"property": "binding of a point defect to a dislocation", "host": "BN", "host_structure": "zinc-blende", "dislocation": "perfect screw dislocation", "burgers_vector": "1/2⟨110⟩, 2.55 Å long", "line": "⟨110⟩", "form": "another bonding, which relaxed from the start 'shuffle set, in the middle of a six-membered ring' (rings as seen along the line)", "defect": "S in place of N", "series": ["Substitutes for N, and its vacancy, at the perfect screw dislocation (glide set) in c-BN, by defect", "S in place of N at the dislocations of c-BN, by dislocation"], "definition": "The defect's energy in the perfect crystal less that at its best place found at the core, each over the same cell without it, so that a positive value means attraction. The defect is defined by the atoms added and removed, and may take any shape. The main value has the Fermi level at the middle of each method's own gap, and on each side the charge that HSE06 makes stable there, among those found. The cores' own bands keep their filling.", "cell": "A periodic cell of 576 atoms, 10.2 Å long along the line, has two straight dislocations of opposite sign. Each lies 13 Å from the nearest other, and the cell was strained to cancel its mean stress, except along the line. They were begun undissociated, and the cell is too small for widely split partials. One dislocation takes the defect.", "method": "Plane-wave PAW DFT in our DFT code, at 0 K, with no vibrations or spin–orbit coupling. Every run has a cutoff of 330 eV (the middle of its fade, and below the program's default for many elements) and Gaussian smearing of 0.01 eV. r²SCAN relaxed the structures, at its own lattice. The values in HSE06 and a dielectric-dependent r²SCAN hybrid (22.4% exact exchange, which is 1/ε∞ in r²SCAN) are single points on those. Each supercell's energy follows our DFT code's search for lower electronic states, magnetic ones included. The reference is a perfect supercell of 576 atoms with the same length along the line. Forces are under 0.02 eV/Å, at the k-point (¼, ¼, ¼). Charged cells have Kumagai and Oba's correction, with r²SCAN's static permittivity (a mean of 6.9), and the two cells are aligned by the potential at the atoms farthest from the cores. A charge counts only where our own test finds its carriers bound to the defect, and not spread through the cell or along a core. A carrier that only a hybrid's own relaxation would trap is missed.", "search": "At the core the learned potential PET-MAD made 53 relaxations, from unlike sites and from random leaps. At each charge of the main search another learned potential relaxed 28 starts. DFT relaxed 18 structures: the lowest of those and some sites picked for their strain or bonding, and at other charges its own lowest and some with a bond opened. The perfect crystal was searched likewise, with 3 in DFT.", "known_errors": "This kind of calculation missed its small check against measurements. In Si, r²SCAN binds neutral O 44% and neutral B 90% more strongly than measured, and neutral Au 53% more weakly, though measurements average over sites. A weaker check of sites, mostly against images of nitride alloys, passed with 9 of 10: in eight cases in GaN, AlN and diamond (four from one experiment) r²SCAN puts the solute on the observed side of the core, as its size alone would, and in GaN it picks the dislocation that gathers more Al, but not the one that gathers more Mg. Binding energies in other hosts, and the charge levels, are unchecked. In 15 repeats, a cell with 1.8 times the atoms changed r²SCAN's binding by 0.025 eV (3%) on average, and by up to 0.08 eV (20%) for a charged dopant in GaAs. In 5, a longer line changed it by 0.016 eV (1%) on average. In 29 random cases, two searches from different seeds, one twice as wide and neither with exchanges of atoms, gave main values within 0.05 eV in 25. For a vacancy and an interstitial in SiC they differed by 0.6 and 0.7 eV (19 and 66%). In 6 cases the energy at some charge differed by over 0.1 eV, so the other charges and the levels are less sure. On 67 bindings in 14 semiconductors, r²SCAN in VASP differed by 0.024 eV (2%) on average, and at most by 0.18 eV (43%), for Cu in InP. That leaves out five in which VASP ended in another spin state, and those in which it gave no value. In 58 tests of r²SCAN, PBEsol and RPBE on small cells, these settings gave forces within 0.5% of those at 600 eV with the default cores.", "charge": {"at_the_core": 1, "in_the_perfect_crystal": 1}, "binding_energy_eV": {"r²SCAN": 0.9, "HSE06": 0.91, "dielectric-dependent r²SCAN hybrid": 0.91}, "agreement": "All find attraction. They span 0.01 eV, or 1% of their mean size.", "by_charge": {"+1": {"r²SCAN at the core": "4 B at 1.72–1.92 Å, 0.0 μB", "r²SCAN in the perfect crystal": "4 B at 1.78–1.79 Å, 0.0 μB", "binding_eV": {"r²SCAN": 0.9, "HSE06": 0.91}}, "0": {"r²SCAN at the core": "4 B at 1.72–1.93 Å, 1.0 μB", "r²SCAN in the perfect crystal": "leaves electrons in a band"}, "−1": {"r²SCAN at the core": "4 B at 1.75–1.86 Å, 0.0 μB", "r²SCAN in the perfect crystal": "leaves electrons in a band"}, "−3": {"r²SCAN at the core": "leaves electrons in a band", "r²SCAN in the perfect crystal": "not calculated"}}, "charge_levels": {"about": "Transitions between the charges that count, in eV above the perfect crystal's valence edge, so with no shallow, hydrogen-like ones. HSE06 has only the charges that r²SCAN makes stable, or nearly so, in or near its gap, at the core or in the crystal. The core's are given only within the window in which the clean core stays neutral, as judged by the clean array's bands and by opening or forming a bond to trap two carriers, with like trials of one.", "r²SCAN": {"crystal's_gap": 5.0, "in_the_perfect_crystal": "none found", "window": [1.66, 3.68], "at_the_core": {"+1/0": 3.14, "0/−1": 3.23}, "binding_eV_with_the_Fermi_level_at_the_window's_ends": [0.9, 1.88]}, "HSE06": {"crystal's_gap": 5.79, "in_the_perfect_crystal": "none found", "window": [1.71, 4.51], "at_the_core": {"+1/0": 3.8, "0/−1": 3.8}, "binding_eV_with_the_Fermi_level_at_the_window's_ends": [0.91, 2.33]}}, "by_place": {"about": "r²SCAN's binding at each unlike place that it relaxed, with the charge +1 there and in the perfect crystal.", "columns": ["x from the core's middle (Å)", "y", "the clean site's volume (% over the crystal's)", "nearest atoms", "binding (eV)"], "rows": [[1.8, 1.8, 4.9, "4 B at 1.72–1.92 Å", 0.9], [2.6, -0.3, -1.1, "4 B at 1.77–1.85 Å", 0.61], [-6.2, -6.5, 0.4, "4 B at 1.79 Å", 0.11, "between the dislocations"], [-1.9, -0.2, 1.5, "4 B at 1.76–1.87 Å", 0.0], [0.5, -0.4, 11.2, "3 B at 1.62–1.77 Å", -0.45]]}, "structures_in_r²SCAN": {"about": "Of the main states. Atoms are given in Å from the guest, with z along the line, and at the core y normal to {111}. The crystal's nearest neighbours are 1.56 Å apart. A Löwdin charge depends on its basis, and suits only a comparison of the two places.", "clean_core": {"period_ang": 2.55, "in_5.11_ang_of_line": {"rings_of_3_4_5_or_7_atoms": {}, "atoms_without_their_four_usual_neighbours": {"B bonded to 3 N": 2, "N bonded to 3 B": 2}}, "shortest_and_longest_bonds_ang": {"B–N": [1.35, 1.72]}, "least_and_greatest_bond_angle_deg": [99, 122]}, "at_the_core": {"ang_from_the_core's_middle": 2.5, "clean_site's_Voronoi_volume_percent_over_the_crystal's": 4.9, "clean_site's_neighbours": {"B": 4}, "electron's_potential_energy_at_the_clean_site_over_the_far_atoms'_eV": 0.21, "nearest_atoms": "4 B at 1.72–1.92 Å", "ang_off_its_site": 0.06, "host_atoms_that_moved_over_0.3_bonds": 0, "Lowdin_charge_e": 0.74, "moment_added_to_the_cell_muB": 0.0, "charge_correction_eV": 0.16, "atoms": ["S 0.00 0.00 0.00", "B -0.85 0.66 -1.35", "B 1.69 0.64 -0.11", "B 0.12 -1.78 -0.45", "B -0.87 0.66 1.58", "N 0.91 -2.12 0.84", "N -2.30 0.10 -0.90", "N 2.31 0.05 1.12", "N 0.01 0.05 2.57", "N -0.78 2.18 -1.16", "N -1.27 -2.20 -0.65", "N 0.02 0.04 -2.62", "N 1.51 2.17 -0.02", "B 0.10 -1.57 2.19", "N 2.30 0.06 -1.46", "N -0.78 2.18 1.45", "B -2.36 -1.39 -0.64"]}, "in_the_perfect_crystal": {"nearest_atoms": "4 B at 1.78–1.79 Å", "ang_off_its_site": 0.0, "host_atoms_that_moved_over_0.3_bonds": 0, "Lowdin_charge_e": 0.8, "moment_added_to_the_cell_muB": 0.0, "charge_correction_eV": 0.16, "atoms": ["S 0.00 0.00 0.00", "B -0.84 0.60 -1.45", "B -0.84 0.60 1.45", "B 0.00 -1.79 0.00", "B 1.68 0.60 0.00", "N -0.01 0.01 2.60", "N -0.01 0.01 -2.60", "N 0.75 -2.13 1.29", "N 0.75 -2.13 -1.29", "N -1.49 -2.13 0.00", "N 2.26 0.01 1.29", "N 2.26 0.01 -1.29", "N -2.25 0.01 -1.30", "N -2.25 0.01 1.30", "N -0.76 2.12 1.30", "N -0.76 2.12 -1.30", "N 1.51 2.12 0.00"]}}, "run_times": ["r²SCAN relaxation of the host alone in the dipole's cell, with a search for lower electronic states, in our DFT code (576 atoms): 15 s on one H100.", "a search of a defect's sites and shapes, with the learned potential PET-MAD, 2 runs (576 atoms): 379 to 486 s each on 16 vCPUs (AMD EPYC 9755).", "r²SCAN relaxation of the defect in the dipole's cell, with a search for lower electronic states, in our DFT code, 18 runs (576 atoms): 15 to 36 s each on one H100.", "relaxations with a learned potential, and not DFT, 7 runs (576 atoms): 5 to 12 s each on one shared H100.", "r²SCAN relaxation of the host after the guest has left, in the dipole's cell, with a search for lower electronic states, in our DFT code, 2 runs (576 atoms): 17 to 23 s each on one H100.", "HSE06 single point of the defect in the dipole's cell, with a search for lower electronic states, in our DFT code, 3 runs (576 atoms): 24 to 26 s each on one H100.", "HSE06 single point of the host alone in the dipole's cell, with a search for lower electronic states, in our DFT code (576 atoms): 22 s on one H100.", "r²SCAN relaxation of carriers that the clean core traps, in the dipole's cell, with a search for lower electronic states, in our DFT code, 8 runs (576 atoms): 23 to 86 s each on one H100.", "HSE06 single point of carriers that the clean core traps, in the dipole's cell, with a search for lower electronic states, in our DFT code (576 atoms): 24 s on one H100.", "dielectric-dependent r²SCAN hybrid single point of the defect in the dipole's cell, with a search for lower electronic states, in our DFT code (576 atoms): 29 s on one H100.", "dielectric-dependent r²SCAN hybrid single point of the host alone in the dipole's cell, with a search for lower electronic states, in our DFT code (576 atoms): 36 s on one H100.", "r²SCAN relaxation of the host alone in the perfect supercell, with a search for lower electronic states, in our DFT code (576 atoms): 13 s on one H100.", "r²SCAN relaxation of the defect in the perfect supercell, with a search for lower electronic states, in our DFT code, 3 runs (576 atoms): 15 to 26 s each on one H100.", "HSE06 single point of the defect in the perfect supercell, with a search for lower electronic states, in our DFT code (576 atoms): 25 s on one H100.", "HSE06 single point of the host alone in the perfect supercell, with a search for lower electronic states, in our DFT code (576 atoms): 31 s on one H100.", "dielectric-dependent r²SCAN hybrid single point of the defect in the perfect supercell, with a search for lower electronic states, in our DFT code (576 atoms): 31 s on one H100.", "dielectric-dependent r²SCAN hybrid single point of the host alone in the perfect supercell, with a search for lower electronic states, in our DFT code (576 atoms): 41 s on one H100."]}